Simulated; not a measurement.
{"formula": "YbRu4B4", "space_group": "I4_1/acd", "property": "relaxed structure and formation energy", "method": {"name": "r²SCAN", "program": "dft", "known_error": "On alloys and other crystals with few anions or none in our tests, it missed measured formation enthalpies by 0.05 eV per atom and volumes by 1.5% on average. Its competing phases and elements may have used any of our builds. Put on one zero, their energies agreed within 0.13 meV per atom in nine of ten, but about one magnetic run in fifty ended in another state."}, "notes": ["A learned potential took the relaxation's first steps, and DFT finished it. No distortion of lower symmetry was looked for, except any that an order of spins or orbitals brings, so the crystal may be unstable against one.", "The values with spin–orbit coupling rest on a further run, with no atom moved and the spins started along c. All the others leave it out.", "The hull is built from a list of measured and predicted phases of these elements, in the same method. Most of those were relaxed by a learned potential and then loosely by DFT, which in a few left the potential's cell as it was.", "In our tests the cohesive energies of 22 transition metals missed by 0.4 eV per atom on average, and a compound carries its elements' errors in proportion.", "The states at the Fermi level are averaged over about 0.1 eV.", "The formation energy is relative to fcc Yb, hcp Ru and α-rhombohedral B.", "r²SCAN binds trivalent Yb too weakly, by about 0.6 eV for each Yb atom beyond its usual error, and divalent YbCl₂ by 0.4, in our tests against measurement. It also puts Yb's filled 4f levels too high, which narrows the gap of a compound of divalent Yb or closes it.", "r²SCAN can give a metal moments that are too large, or that the real one lacks, and can choose the wrong order."], "caution": "Some of these results are doubtful; see the notes after them.", "structure": {"origin_choice": 2, "cell": {"a": 7.424, "c": 14.982}, "sites": [["Yb", "8b", 0, 0.25, 0.125], ["Ru", "32g", 0.1149, 0.1001, 0.4369], ["B", "32g", 0.139, 0.0825, 0.2939]], "relaxed_in": "r²SCAN", "before_relaxation": {"source": "a calculated one from the Materials Project", "space_group": "I4_1/acd", "origin_choice": 2, "cell": {"a": 7.41, "c": 15.207}, "sites": [["Yb", "8b", 0, 0.25, 0.125], ["Ru", "32g", 0.1161, 0.0978, 0.4363], ["B", "32g", 0.1373, 0.0822, 0.2937]]}}, "values": {"formation_energy_eV_per_atom": -0.46, "energy_above_hull_meV_per_atom": 11, "cohesive_energy_eV_per_atom": 6.24, "band_gap_eV": 0.0, "states_at_fermi_level_per_eV_per_atom": 0.86, "unenhanced_sommerfeld_coefficient_mJ_per_K2_per_mol_of_atoms": 2.03, "density_g_per_cm3": 9.98, "volume_Å3_per_atom": 11.47, "magnetic_order": "antiferromagnetic", "kind_of_order_is_decided_in_this_method": false, "net_moment_μB_per_formula_unit": 0.0, "formation_energy_with_spin_orbit_eV_per_atom": -0.469, "band_gap_with_spin_orbit_eV": 0.0, "states_at_fermi_level_with_spin_orbit_per_eV_per_atom": 0.96, "dimensions_of_bonding": 3, "is_polar": false, "nearest_neighbours_Å": {"B–B": 1.8, "Ru–B": 2.12, "Yb–Ru": 2.89}, "neighbours": {"Yb": "12 Ru (4 at 2.89, 4 at 3.15 and 4 at 3.21 Å) and 12 B (4 at 2.94, 4 at 3.00 and 4 at 3.19 Å)", "Ru": "5 B at 2.12 to 2.28 Å, 6 Ru at 2.72 to 3.09 Å and 3 Yb (1 at 2.89, 1 at 3.15 and 1 at 3.21 Å)", "B": "1 B at 1.80 Å, 5 Ru at 2.12 to 2.28 Å and 3 Yb (1 at 2.94, 1 at 3.00 and 1 at 3.19 Å)"}, "lowest_mixture_of_other_formulas": [{"formula": "Yb2Ru7B8", "space_group": "P4_2/m", "share_of_atoms": 0.944, "formation_energy_eV_per_atom": -0.499, "structure_is_by_analogy": true}, {"formula": "Ru", "share_of_atoms": 0.056}], "energy_above_that_mixture_meV_per_atom": 11}, "notes_on_the_results": {"notes": ["Another structure of this formula, one built by analogy with a form of LaRu₄B₄, in space group P4_2/n, lies 4 meV per atom below the crystal, which counts as a tie, and its volume is about 7% larger.", "The relaxed crystal is itself among the listed phases, one from the Materials Project, and the Materials Project or the COD lists a sample in its space group.", "The magnetic order is undecided, since the lowest states are too close to rank with confidence."]}, "run_times": {"relaxation_and_ground_state": ["The learned potential PET-MAD, first guess at the structure, which DFT may not use (36 atoms): 11 s on 4 vCPUs (AMD EPYC).", "r²SCAN single point, 2 runs (36 atoms): 21 s (75 k-points, light settings) and 34 s (3×3×3 k-mesh, spin-polarised) on 4 vCPUs (Intel Xeon).", "r²SCAN single point, 13 runs (spin-polarised): from 13 s (36 atoms, 75 k-points, light settings) to 2.9 min (72 atoms, 64 k-points, light settings) on 16 vCPUs, summing to 13 min.", "r²SCAN relaxation (36 atoms, 5×5×5 k-mesh, spin-polarised, 6 steps): 45 s on 16 vCPUs (Intel Xeon).", "r²SCAN single point with band energies (36 atoms, 245 k-points, bands at 110 k-points, spin-polarised): 1.8 min on 16 vCPUs (AMD EPYC).", "r²SCAN single point with density of states (36 atoms, 75 k-points, 600-point k-mesh for the density of states, spin-polarised): 73 s on 16 vCPUs (Intel Xeon).", "r²SCAN+SOC single point with density of states (36 atoms, 75 k-points, 600-point k-mesh for the density of states): 2.1 min on 16 vCPUs (AMD EPYC).", "Together these used 5.0 vCPU-hours."]}}